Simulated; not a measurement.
{"formula": "Mn3VI8", "space_group": "R-3m", "property": "refractive index and optical absorption", "method": {"name": "r²SCAN+U+rVV10 by independent particles, moved to HSE06's gap, without excitons, local fields, phonons or spin–orbit coupling", "program": "dft", "known_error": "We have no test on magnets, and in our tests on 54 other crystals with direct gaps over 1.2 eV, it missed the refractive index measured below the gap by 3% on average."}, "notes": ["In a magnet one shift for all transitions is crude, and those within an ion's own shell, which colour many such crystals, are missing. Local fields would lower the index and the absorption most for light polarised perpendicular to its layers. In our tests on four layered semiconductors, that index less the one within the layers was 0.2 to 0.6 too high, so a large birefringence may be half the real one, and a small one many times too small or of the wrong sign. If p, d or f levels of I form a band edge, spin–orbit coupling mixes them, which can brighten a weak or forbidden transition, though not one that parity forbids, and can shrink the spread between polarisations.", "Spin–orbit coupling, which is left out, narrows the band gap by an estimated 0.15 eV, and may move the onsets by as much.", "The onsets share the error of HSE06's gap. In our tests on 44 magnetic insulators of 3d metals, HSE06 missed the measured gap, mostly an edge of absorption, by 0.7 eV on average, and was usually too wide.", "The remaining notes are on the crystal's structure and ground state.", "In our tests on five chlorides and bromides, the gap in r²SCAN with a U was up to 1.5 eV too narrow.", "With spin–orbit coupling a gap in r²SCAN+U+rVV10 is usually too narrow, so it needn't be nearer the real one than the gap without.", "r²SCAN+U+rVV10 can choose the wrong magnetic order, or give one to a crystal that really has none."], "caution": "The crystal's structure or ground state is in some doubt; see the notes after the results.", "values": {"refractive_index_at_long_wavelengths": 2.17, "electronic_permittivity": 4.71, "refractive_index_at_589_nm": 2.26, "refractive_index_at_589_nm_by_polarisation": {"across c": 2.28, "along c": 2.2}, "birefringence_at_long_wavelengths": 0.064, "birefringence_at_589_nm": 0.078, "abbe_number": 19, "onset_of_direct_absorption_at_1_per_μm_eV": 3.86, "onset_above_band_gap_eV": 0.71, "onset_of_direct_absorption_at_10_per_μm_eV": 4.43, "direct_absorption_at_589_nm_per_μm": 0, "efficiency_of_an_ideal_solar_cell_0.5_μm_thick_by_direct_absorption_percent": 0.5}, "structure": {"cell": {"a": 8.266, "c": 20.533}, "sites": [["Mn", "9d", 0.5, 0, 0.5], ["V", "3b", 0, 0, 0.5], ["I", "6c", 0, 0, 0.2482], ["I", "18h", 0.1645, 0.8355, 0.5802]], "relaxed_in": "r²SCAN+U+rVV10 (U = 1.7 eV on Mn and 1 eV on V)", "starting_structure": "a guess, made by putting other elements into another crystal's structure, and relaxing or resizing it with learned potentials"}, "ground_state": {"method": "r²SCAN+U+rVV10", "program": "dft", "energy_above_hull_meV_per_atom": 0, "magnetic_order": "antiferromagnetic"}, "notes_on_the_results": {"notes": ["Every transition is moved up by 0.51 eV, which makes the least direct gap 3.14 eV, as in HSE06. That is also its band gap.", "The transition across r²SCAN+U+rVV10's least direct gap is forbidden or nearly so: its Kane energy 2|p|²/m is under 0.01 eV. The first transition at that point whose mean Kane energy is 1 eV or more lies 1.25 eV higher.", "Direct absorption that is under 1 per μm, but can still matter in a thick piece, begins at the least direct gap of 3.14 eV.", "Some polarisation reaches 1 per μm at 3.83 eV, and at 3.95 eV all of them do, a spread of 0.12 eV. By axis, it is first reached at 3.83 eV across c and 3.95 eV along c.", "Up to 10 eV, the mean ε₂, smoothed by 0.1 eV, has peaks of 8.2 at 7.4 eV and 6.0 at 9.2 eV.", "Sunlight (AM1.5G) offers 1.2 mA/cm² above the band gap of 3.14 eV, of which a film 500 nm thick on a mirror, with no reflection at its front, absorbs 0.2. With only the radiative loss of a perfect absorber with that gap, a film's efficiency would be 0.5%.", "The remaining notes are on the crystal's structure and ground state.", "The ground state's band edges weren't searched for again with spin–orbit coupling, so its gap with that may be too wide."]}, "run_times": {"this_property": ["HSE06 single point with band energies (24 atoms, 16 k-points, bands at 2 k-points, spin-polarised): 62 s on 32 vCPUs (AMD EPYC).", "r²SCAN+U+rVV10 single point with independent-particle optics (24 atoms, 49 k-points, 373 bands, k·p interpolation between the k-points, spin-polarised): 3.0 min on 16 vCPUs (Intel Xeon).", "r²SCAN+U+rVV10 single point with independent-particle optics (24 atoms, 49 k-points, 1 k-point for the optics, 96 empty bands, spin-polarised): 38 s on 16 vCPUs (AMD EPYC).", "Together these used 92 vCPU-minutes."]}}